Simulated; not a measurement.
{"formula": "C26H20N4O18Tb2", "space_group": "P-1", "property": "electric field gradients and quadrupole couplings", "method": {"name": "r²SCAN+rVV10", "program": "our DFT code", "known_error": "In our tests on 74 crystals, 83 quadrupole couplings of various elements lay typically 10% from the measured ones, and within 25% four times in five, though small ones can be far off."}, "notes": ["The gradients are for atoms at rest. Vzz is the tensor's principal value of largest size. A coupling is the size of eQVzz/h, for the isotope's tabulated quadrupole moment Q (Stone, IAEA, INDC(NDS)-0833, 2021). A site's number counts its element's sites in the structure's order.", "Our tests had no ²H, and no ¹⁴N in a molecule. Where water or a CH₃, NH₃ or NH₄ group turns, a measured coupling is an average, and can be far smaller.", "Any hyperfine field from the 4f moments of Tb is left out.", "The remaining notes are on the crystal's structure and ground state.", "Tb is calculated as trivalent, with its 4f electrons held in the core, so their moment and levels are left out. Its PAW file is pslibrary's, regenerated with an added f projector that was set by agreement with VASP.", "Tb's filled 4f level can really lie above the anions' bands, and narrow the gap greatly.", "The gap in r²SCAN+rVV10 is usually too narrow, unless a real 4f level lies inside it."], "caution": "Some of these results are doubtful; see the notes after them.", "structure": {"cell": {"a": 8.231, "b": 9.695, "c": 9.79, "alpha": 101.66, "beta": 108.87, "gamma": 101.38}, "sites": [["N", "2i", 0.1344, 0.3326, 0.0051], ["N", "2i", 0.2678, 0.0587, 0.3441], ["H", "2i", 0.0557, 0.1208, 0.0129], ["H", "2i", 0.1467, 0.0188, 0.4917], ["H", "2i", 0.2064, 0.5398, 0.9819], ["H", "2i", 0.2173, 0.6457, 0.2163], ["H", "2i", 0.2541, 0.5975, 0.6902], ["H", "2i", 0.279, 0.7645, 0.774], ["H", "2i", 0.3498, 0.8216, 0.0944], ["H", "2i", 0.3773, 0.4653, 0.8216], ["H", "2i", 0.3788, 0.2035, 0.752], ["H", "2i", 0.3832, 0.0885, 0.1908], ["Tb", "2i", 0.0967, 0.3487, 0.3299], ["C", "2i", 0.0804, 0.7167, 0.429], ["C", "2i", 0.1324, 0.1901, 0.9685], ["C", "2i", 0.1726, 0.818, 0.3621], ["C", "2i", 0.191, 0.9671, 0.4073], ["C", "2i", 0.2075, 0.9805, 0.8344], ["C", "2i", 0.2204, 0.1413, 0.8783], ["C", "2i", 0.2207, 0.4306, 0.9532], ["C", "2i", 0.233, 0.7625, 0.2511], ["C", "2i", 0.311, 0.3859, 0.8637], ["C", "2i", 0.3125, 0.2407, 0.8254], ["C", "2i", 0.306, 0.8585, 0.1848], ["C", "2i", 0.3232, 0.0062, 0.2332], ["C", "2i", 0.4879, 0.5059, 0.576], ["O", "2i", 0.01, 0.7704, 0.5151], ["O", "2i", 0.0452, 0.3749, 0.0873], ["O", "2i", 0.0652, 0.8931, 0.8256], ["O", "2i", 0.0778, 0.5842, 0.3932], ["O", "2i", 0.2146, 0.6603, 0.7567], ["O", "2i", 0.2911, 0.2, 0.3898], ["O", "2i", 0.329, 0.4755, 0.5696], ["O", "2i", 0.3351, 0.9455, 0.8093], ["O", "2i", 0.3737, 0.4555, 0.3076]], "relaxed_in": "r²SCAN+rVV10", "starting_structure": "a measured one from the Crystallography Open Database"}, "values": {"sites": {"N1": {"Vzz_1e21_V_per_m2": 4.32, "asymmetry": 0.14, "Vzz_axis": "towards a neighbouring O", "isotope": "14N", "quadrupole_coupling_size_MHz": 2.13, "highest_NQR_line_MHz": 1.68}, "N2": {"Vzz_1e21_V_per_m2": 4.02, "asymmetry": 0.12, "Vzz_axis": "towards a neighbouring O", "isotope": "14N", "quadrupole_coupling_size_MHz": 1.99, "highest_NQR_line_MHz": 1.55}, "H1": {"Vzz_1e21_V_per_m2": 2.7, "asymmetry": 0.08, "isotope": "2H", "quadrupole_coupling_size_MHz": 0.187, "highest_NQR_line_MHz": 0.144}, "H2": {"Vzz_1e21_V_per_m2": 2.84, "asymmetry": 0.06, "isotope": "2H", "quadrupole_coupling_size_MHz": 0.196, "highest_NQR_line_MHz": 0.15}, "H3": {"Vzz_1e21_V_per_m2": 2.82, "asymmetry": 0.08, "isotope": "2H", "quadrupole_coupling_size_MHz": 0.195, "highest_NQR_line_MHz": 0.15}, "H4": {"Vzz_1e21_V_per_m2": 2.77, "asymmetry": 0.06, "isotope": "2H", "quadrupole_coupling_size_MHz": 0.191, "highest_NQR_line_MHz": 0.146}, "H5": {"Vzz_1e21_V_per_m2": 3.59, "asymmetry": 0.1, "isotope": "2H", "quadrupole_coupling_size_MHz": 0.248, "highest_NQR_line_MHz": 0.192}, "H6": {"Vzz_1e21_V_per_m2": 2.8, "asymmetry": 0.15, "isotope": "2H", "quadrupole_coupling_size_MHz": 0.194, "highest_NQR_line_MHz": 0.152}, "H7": {"Vzz_1e21_V_per_m2": 2.85, "asymmetry": 0.06, "isotope": "2H", "quadrupole_coupling_size_MHz": 0.197, "highest_NQR_line_MHz": 0.151}, "H8": {"Vzz_1e21_V_per_m2": 2.83, "asymmetry": 0.05, "isotope": "2H", "quadrupole_coupling_size_MHz": 0.196, "highest_NQR_line_MHz": 0.149}, "H9": {"Vzz_1e21_V_per_m2": 2.87, "asymmetry": 0.04, "isotope": "2H", "quadrupole_coupling_size_MHz": 0.198, "highest_NQR_line_MHz": 0.151}, "H10": {"Vzz_1e21_V_per_m2": 2.87, "asymmetry": 0.07, "isotope": "2H", "quadrupole_coupling_size_MHz": 0.198, "highest_NQR_line_MHz": 0.152}, "Tb": {"Vzz_1e21_V_per_m2": null}, "C1": {"Vzz_1e21_V_per_m2": 3.45, "asymmetry": 0.27}, "C2": {"Vzz_1e21_V_per_m2": -3.04, "asymmetry": 0.23}, "C3": {"Vzz_1e21_V_per_m2": 2.61, "asymmetry": 0.31}, "C4": {"Vzz_1e21_V_per_m2": -3.0, "asymmetry": 0.29}, "C5": {"Vzz_1e21_V_per_m2": 3.46, "asymmetry": 0.23}, "C6": {"Vzz_1e21_V_per_m2": 2.83, "asymmetry": 0.21}, "C7": {"Vzz_1e21_V_per_m2": -3.21, "asymmetry": 0.28}, "C8": {"Vzz_1e21_V_per_m2": 3.68, "asymmetry": 0.15}, "C9": {"Vzz_1e21_V_per_m2": 3.42, "asymmetry": 0.25}, "C10": {"Vzz_1e21_V_per_m2": 3.42, "asymmetry": 0.09}, "C11": {"Vzz_1e21_V_per_m2": 3.21, "asymmetry": 0.16}, "C12": {"Vzz_1e21_V_per_m2": -3.13, "asymmetry": 0.3}, "C13": {"Vzz_1e21_V_per_m2": 3.81, "asymmetry": 0.28}, "O1": {"Vzz_1e21_V_per_m2": -12.2, "asymmetry": 0.61, "isotope": "17O", "quadrupole_coupling_size_MHz": 7.54, "highest_NQR_line_MHz": 2.13}, "O2": {"Vzz_1e21_V_per_m2": 26.3, "asymmetry": 0.33, "isotope": "17O", "quadrupole_coupling_size_MHz": 16.3, "highest_NQR_line_MHz": 4.78}, "O3": {"Vzz_1e21_V_per_m2": -12.3, "asymmetry": 0.74, "isotope": "17O", "quadrupole_coupling_size_MHz": 7.64, "highest_NQR_line_MHz": 2.11}, "O4": {"Vzz_1e21_V_per_m2": -12.7, "asymmetry": 0.69, "isotope": "17O", "quadrupole_coupling_size_MHz": 7.84, "highest_NQR_line_MHz": 2.18}, "O5": {"Vzz_1e21_V_per_m2": -12.2, "asymmetry": 0.86, "isotope": "17O", "quadrupole_coupling_size_MHz": 7.53, "highest_NQR_line_MHz": 2.04}, "O6": {"Vzz_1e21_V_per_m2": 26.4, "asymmetry": 0.39, "isotope": "17O", "quadrupole_coupling_size_MHz": 16.3, "highest_NQR_line_MHz": 4.76}, "O7": {"Vzz_1e21_V_per_m2": -11.9, "asymmetry": 0.64, "isotope": "17O", "quadrupole_coupling_size_MHz": 7.34, "highest_NQR_line_MHz": 2.06}, "O8": {"Vzz_1e21_V_per_m2": -12.8, "asymmetry": 0.38, "isotope": "17O", "quadrupole_coupling_size_MHz": 7.94, "highest_NQR_line_MHz": 2.32}, "O9": {"Vzz_1e21_V_per_m2": -12.2, "asymmetry": 0.46, "isotope": "17O", "quadrupole_coupling_size_MHz": 7.54, "highest_NQR_line_MHz": 2.18}}}, "ground_state": {"method": "r²SCAN+rVV10", "program": "our DFT code", "energy_above_hull_meV_per_atom": 280, "magnetic_order_without_4f_moments": "none"}, "notes_on_the_results": {"notes": ["In 10²¹ V/m², Vzz comes out as +10.0 (asymmetry 0.74) at Tb. That isn't given as a value, since the 4f electrons are frozen as a round shell, which leaves out their own gradient.", "By Löwdin's projections, N1's p orbital along the axis of Vzz holds 1.03 electrons, and the two across it 1.26 each on average; N2's p orbital along the axis of Vzz holds 1.03 electrons, and the two across it 1.26 each on average. These counts move charge from anions to cations, so they compare only between sites with like neighbours, and to about 0.03 electron. In our tests such counts followed large changes of a gradient, but not always those of about 10%.", "Where the asymmetry is near 1, Vzz's sign and axis say little."]}, "run_times": {"this_property": ["Our DFT code, r²SCAN+rVV10 single point with electric field gradients (70 atoms, 72 k-points): 48 s on 16 vCPUs (AMD EPYC).", "Our DFT code, r²SCAN+rVV10 single point (70 atoms, 72 k-points): 68 s on 16 vCPUs (AMD EPYC).", "Together these used 31 vCPU-minutes."]}}